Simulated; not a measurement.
{"formula": "KAlBr4", "space_group": "Pnna", "property": "relaxed structure and formation energy", "method": {"name": "r²SCAN+rVV10", "program": "dft"}, "notes": ["A learned potential took the relaxation's first steps, and DFT finished it. No distortion of lower symmetry was looked for, except any that an order of spins or orbitals brings, so the crystal may be unstable against one.", "The hull is built from a list of measured and predicted phases of these elements, in the same method. Most of those were relaxed by a learned potential and then loosely by DFT, which in a few left the potential's cell as it was.", "A label such as Br1 counts that element's sites, in the structure's order.", "The formation energy is relative to bcc K, fcc Al and solid Br₂.", "The gap of a halide in r²SCAN+rVV10 is typically 25 to 35% too narrow, by our tests."], "values": {"formation_energy_eV_per_atom": -1.573, "energy_above_hull_meV_per_atom": 0, "cohesive_energy_eV_per_atom": 3.34, "band_gap_eV": 4.81, "gap_is_direct": true, "least_direct_gap_eV": 4.81, "density_g_per_cm3": 3.29, "volume_Å3_per_atom": 32.47, "magnetic_order": "none", "dimensions_of_bonding": 3, "is_polar": false, "nearest_neighbours_Å": {"Al–Br": 2.31, "K–Br": 3.36}, "neighbours": {"K": "8 Br (4 at 3.36, 2 at 3.37 and 2 at 3.38 Å) [KBr₈ triangular dodecahedron]", "Al": "4 Br (2 at 2.31 and 2 at 2.32 Å) [AlBr₄ tetrahedron, angles 106 to 113°]", "Br1": "1 Al at 2.32 Å and 2 K at 3.36 and 3.38 Å", "Br2": "1 Al at 2.31 Å and 2 K at 3.36 and 3.37 Å"}, "lowest_mixture_of_other_formulas": [{"formula": "KAl2Br7", "space_group": "P2_1/c", "share_of_atoms": 0.833, "formation_energy_eV_per_atom": -1.431, "structure_is_from": "the Materials Project"}, {"formula": "KBr", "space_group": "Fm-3m", "share_of_atoms": 0.167, "formation_energy_eV_per_atom": -1.979, "structure_is_from": "the Materials Project"}], "energy_above_that_mixture_meV_per_atom": -50}, "structure": {"cell": {"a": 7.622, "b": 10.12, "c": 10.104}, "sites": [["K", "4d", 0.1751, 0.25, 0.25], ["Al", "4c", 0.25, 0, 0.681], ["Br", "8e", 0.0112, 0.0458, 0.8156], ["Br", "8e", 0.1674, 0.6782, 0.9476]], "relaxed_in": "r²SCAN+rVV10", "before_relaxation": {"source": "a guess, made by putting other elements into another crystal's structure, and relaxing or resizing it with learned potentials", "space_group": "Pnna", "cell": {"a": 7.704, "b": 10.319, "c": 10.313}, "sites": [["K", "4d", 0.1768, 0.25, 0.25], ["Al", "4c", 0.25, 0, 0.6801], ["Br", "8e", 0.0134, 0.0437, 0.8124], ["Br", "8e", 0.1707, 0.676, 0.9449]]}}, "notes_on_the_results": {"notes": ["Another structure of this formula, one built by analogy in space group P2_1/c, is level with the crystal, and has nearly the same volume.", "The relaxed crystal is itself among the listed phases, one built by analogy with a form of KInBr₄.", "No moments survive from a start with parallel spins.", "The band gap is direct, at Γ."], "on_the_method": {"known_error": "On compounds with a large volume per atom in our tests, it missed measured formation enthalpies by 0.06 eV per atom and volumes by 1.7% on average. Its competing phases and elements may have used any of our builds. Put on one zero, their energies agreed within 0.13 meV per atom in nine of ten, but about one magnetic run in fifty ended in another state."}}, "run_times": {"relaxation_and_ground_state": ["The learned potential PET-MAD, first guess at the structure, which DFT may not use (24 atoms): 11 s on 4 vCPUs (Intel Xeon).", "r²SCAN+rVV10 single point, 2 runs (24 atoms): 8 s (3×3×3 k-mesh, spin-polarised) and 8 s (54 k-points) on 16 vCPUs (AMD EPYC).", "r²SCAN+rVV10 relaxation (24 atoms, 3×3×3 k-mesh, 5 steps): 12 s on 16 vCPUs (AMD EPYC).", "r²SCAN+rVV10 single point with band energies, 2 runs (24 atoms, 3×3×3 k-mesh): 9 s (bands at 4 k-points) and 16 s (bands at 47 k-points) on 16 vCPUs (AMD EPYC).", "Together these used 15 vCPU-minutes."]}}